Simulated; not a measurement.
{"material": "amorphous Ge₂₈In₈Te₅₉Se₅", "family": "selector and phase-change alloys", "design": {"base": "Te", "second": "In", "second_percent": 8, "third": "Se", "third_percent": 5, "fourth": "Ge", "fourth_percent": 28}, "nominal_atomic_percent": {"Ge": 28.0, "In": 8.0, "Se": 5.0, "Te": 59.0}, "method": "One cell of this glass, which learned potentials quenched from the melt and DFT then relaxed. One cell's values scatter about the glass's. The melts were cooled under a load, which was chosen to bring six trial glasses near their measured densities. So fast a quench leaves more disorder than a real glass has, and the composition may really crystallise or unmix. VASP then calculated the cells in r²SCAN+rVV10 at one k-point, without spin. A cell counts as relaxed if no force is over 0.15 eV/Å. A learned potential proposes how the ions follow a strain or a field, and directions in which it slides are pinned. That can leave one cell's modulus a fifth too high. The moduli are Voigt's averages, an upper bound. Neighbours are counted within 0.4 Å of the sum of their covalent radii but not across four-membered rings, and their means are over the atoms. The mean bond length averages each kind of bond's median. The formation energy is from the elements' crystals and molecules, whose runs had their own cutoff and k-meshes, with no correction. The electrons' responses are plain r²SCAN's. The spectrum is of independent electrons on a finer mesh, with the empty bands raised by HSE06's shift. Tauc's line is fitted where α is 100,000 to 400,000 per cm. The index is at 1550 nm, from that spectrum alone. The index leaves out the defects' absorption, below the Tauc gap or under 0.25 eV in r²SCAN. A nearly gapless cell's index can be a fifth from the others'.", "check_against_measurements": {"summary": "Against measurements on chalcogenide films and glasses, this method's mean error, and its root-mean-square error in a change, were: density 3% low and 4% (32 cases, and 1 with no value); Young's modulus 14% low and 20% (32 cases); index 7% high and 11% (18 cases); dielectric constant κ 4% high and 24% (8 cases, and 2 with no value); Tauc gap 22% low and 29% (27 cases). Over amorphous materials of all sorts, they were 1% high and 2% for 50 bond lengths, and 1% high and 13% for 53 coordination numbers. Between like materials the Tauc gap did no better than predicting no change. There were too few cases to judge dielectric constant κ. No formation energy or thermal conductivity was compared.", "properties": {"density": {"bar": "met", "least_change_taken_as_resolved": "10%"}, "Young's modulus": {"bar": "missed, with an error in a change of 20%, against a bar of 13% and 44% for predicting no change", "least_change_taken_as_resolved": "22%"}, "refractive index": {"bar": "missed, with an error in a change of 11%, against a bar of 3.5% and 22% for predicting no change", "least_change_taken_as_resolved": "13%"}, "mean bond length": {"bar": "missed, with an error in a change of 2.7% among films, against a bar of 2% and 22% for predicting no change", "least_change_taken_as_resolved": "4%"}, "mean coordination number": {"bar": "missed, with an error in a change of 13% (15% among films), against a bar of 10% and 69% for predicting no change", "least_change_taken_as_resolved": "17%"}}, "failed": {"Tauc gap, between like materials": "an error in a change of 29%, against a bar of 9% and 24% for predicting no change"}}, "atoms_in_the_cell": {"Ge": 28, "In": 8, "Se": 5, "Te": 59}, "density_g_per_cm3": 5.516, "youngs_modulus_gpa": 24.98, "mean_coordination": 2.82, "mean_bond_length_angstrom": 2.732, "formation_energy_ev_per_atom": -0.025, "bulk_modulus_gpa": 20.432, "shear_modulus_gpa": 9.636, "failures": [], "structure_from_the_learned_potential": {"cubic_cell_side_angstrom": 14.729, "positions_angstrom": {"Ge": [[4.856, 7.563, 7.698], [7.762, 9.702, 1.38], [13.004, 9.897, 11.074], [6.11, 6.118, 14.598], [8.833, 2.864, 9.072], [6.767, 13.455, 3.622], [13.355, 6.41, 4.28], [13.212, 7.425, 0.953], [1.299, 2.405, 11.174], [6.886, 10.099, 8.796], [9.068, 11.014, 8.032], [11.65, 3.135, 11.852], [1.668, 1.823, 1.699], [0.296, 1.629, 13.34], [4.168, 8.978, 11.665], [4.052, 2.022, 7.609], [0.755, 4.012, 7.855], [8.766, 3.367, 5.317], [8.883, 6.492, 7.41], [11.767, 2.273, 0.636], [10.887, 10.227, 0.308], [7.761, 14.348, 7.198], [4.704, 5.566, 6.058], [4.356, 0.554, 11.865], [7.324, 2.038, 11.98], [7.611, 9.721, 12.71], [4.536, 11.428, 0.835], [6.311, 6.499, 4.069]], "In": [[12.168, 4.696, 7.51], [4.602, 4.707, 11.138], [10.482, 8.438, 3.727], [12.395, 13.031, 9.62], [13.641, 11.664, 4.108], [11.451, 14.692, 3.821], [2.832, 13.5, 3.937], [3.401, 10.858, 8.632]], "Se": [[3.344, 2.754, 12.47], [11.382, 6.506, 2.212], [9.98, 10.722, 2.485], [13.18, 9.823, 0.669], [10.466, 5.338, 5.636]], "Te": [[4.01, 13.856, 6.436], [13.03, 1.059, 9.755], [0.002, 8.201, 12.04], [12.724, 9.203, 5.166], [3.683, 2.938, 2.946], [12.629, 0.71, 13.143], [13.774, 3.65, 4.169], [1.629, 12.538, 7.427], [2.917, 6.494, 12.59], [8.051, 8.242, 5.137], [7.034, 4.33, 7.25], [5.551, 10.677, 3.239], [1.682, 10.943, 3.95], [7.521, 5.436, 1.985], [10.737, 8.986, 8.049], [4.361, 8.022, 2.939], [9.717, 1.288, 11.306], [9.45, 8.231, 14.176], [12.973, 6.356, 13.256], [12.562, 13.42, 6.025], [0.065, 4.522, 10.433], [2.692, 7.449, 5.074], [2.261, 2.906, 5.415], [10.446, 12.268, 13.526], [13.81, 10.756, 8.752], [2.557, 13.289, 11.49], [6.865, 7.591, 9.563], [10.424, 4.996, 9.669], [6.15, 0.671, 13.801], [4.662, 14.042, 1.855], [0.511, 0.554, 3.776], [0.16, 3.552, 0.418], [7.171, 4.699, 12.323], [1.945, 10.749, 1.077], [7.621, 11.845, 14.408], [9.124, 13.978, 2.22], [13.376, 2.166, 7.118], [2.109, 10.622, 12.589], [9.081, 1.699, 0.848], [14.397, 6.413, 7.146], [5.535, 8.806, 14.266], [1.968, 0.016, 14.539], [3.645, 5.366, 0.323], [5.487, 11.604, 10.404], [10.578, 4.323, 14.125], [2.689, 8.175, 9.165], [3.508, 4.637, 8.563], [1.974, 0.929, 9.105], [13.52, 13.661, 1.996], [6.422, 0.876, 5.096], [8.661, 12.179, 5.739], [9.575, 12.885, 9.717], [0.563, 6.99, 2.438], [13.183, 12.16, 12.362], [5.337, 10.004, 6.674], [10.59, 8.791, 10.82], [11.289, 2.801, 3.365], [9.866, 1.427, 7.023], [5.987, 1.235, 9.864]]}}, "structure_relaxed_by_dft": {"cubic_cell_side_angstrom": 14.848, "positions_angstrom": {"Ge": [[4.77, 8.21, 8.368], [7.778, 9.425, 1.415], [13.275, 9.899, 11.182], [6.271, 5.662, 0.17], [8.643, 2.917, 9.009], [6.792, 13.275, 3.411], [13.404, 6.364, 4.246], [13.267, 7.381, 0.946], [0.919, 2.272, 11.017], [7.25, 10.385, 8.807], [9.472, 11.166, 7.996], [11.529, 3.189, 11.878], [1.526, 1.8, 1.549], [0.086, 1.609, 13.329], [5.038, 10.165, 11.837], [3.919, 2.132, 7.438], [0.659, 4.065, 7.73], [9.064, 3.472, 5.382], [8.982, 6.688, 7.395], [11.604, 2.175, 0.523], [10.976, 10.133, 0.361], [7.809, 14.458, 7.107], [4.623, 6.365, 6.696], [4.313, 0.723, 11.637], [7.241, 2.159, 11.971], [7.54, 9.242, 12.944], [4.398, 11.046, 1.029], [6.493, 6.206, 4.549]], "In": [[12.195, 4.832, 7.868], [4.353, 4.916, 11.227], [10.576, 8.562, 3.821], [12.728, 13.092, 9.865], [13.764, 11.774, 4.226], [11.4, 14.623, 3.698], [2.855, 13.765, 3.689], [3.635, 11.793, 8.906]], "Se": [[3.098, 2.745, 12.231], [11.457, 6.531, 2.328], [10.21, 10.816, 2.519], [13.303, 9.762, 0.62], [10.633, 5.441, 5.777]], "Te": [[4.238, 14.266, 6.097], [13.1, 1.056, 9.936], [0.054, 8.122, 12.214], [12.951, 9.238, 5.165], [3.676, 2.525, 2.876], [12.535, 0.611, 13.222], [13.593, 3.531, 4.36], [1.763, 12.852, 7.118], [2.95, 6.451, 13.109], [8.115, 8.328, 5.261], [7.079, 4.564, 7.034], [5.589, 10.375, 3.396], [1.785, 11.18, 4.275], [7.609, 5.074, 2.356], [11.066, 9.047, 8.074], [4.371, 7.776, 3.135], [9.608, 1.347, 11.295], [9.627, 8.028, 14.484], [13.059, 6.374, 13.341], [12.724, 13.698, 6.005], [0.028, 4.59, 10.304], [2.588, 7.46, 5.25], [2.231, 2.994, 5.303], [10.427, 12.02, 13.511], [14.281, 10.925, 8.979], [2.473, 13.641, 11.17], [7.031, 7.931, 9.748], [10.246, 5.009, 9.876], [5.99, 0.664, 13.68], [4.719, 13.757, 1.564], [0.386, 0.491, 3.626], [0.107, 3.594, 0.263], [7.038, 4.807, 12.22], [1.815, 10.626, 1.489], [7.568, 11.537, 14.426], [9.146, 13.867, 1.985], [13.32, 2.286, 7.238], [3.302, 11.732, 13.151], [8.972, 1.56, 0.803], [14.407, 6.513, 7.252], [5.684, 8.292, 14.739], [1.829, 0.029, 14.52], [3.77, 4.879, 0.407], [6.171, 12.218, 10.396], [10.465, 4.284, 14.193], [3.018, 9.241, 10.136], [3.362, 4.866, 8.556], [1.806, 0.935, 8.854], [13.617, 13.62, 1.957], [6.642, 0.724, 4.827], [8.879, 12.308, 5.747], [9.893, 12.978, 9.754], [0.489, 6.725, 2.346], [13.277, 12.134, 12.611], [5.403, 10.352, 6.936], [10.859, 8.804, 10.82], [11.144, 2.708, 3.295], [9.904, 1.455, 7.121], [5.998, 1.506, 9.703]]}}, "run_times": ["melt and quench on a learned NEP in LAMMPS, and an anneal on PET-MAD-S 1.6, 6 runs (100 atoms): 807 to 1,306 s each on 4 vCPUs (AMD EPYC, Intel Xeon).", "r²SCAN+rVV10 relaxation in VASP, 6 runs (100 atoms): 684 to 2,258 s each on 16 vCPUs (AMD EPYC, Intel Xeon).", "r²SCAN response to a field in VASP, with no result: 162 s on 16 vCPUs (AMD EPYC).", "r²SCAN+rVV10 elastic constants in VASP, 6 runs (100 atoms): 802 to 1,313 s each on 16 vCPUs (AMD EPYC, Intel Xeon).", "HSE06 levels in VASP, 4 runs (100 atoms): 210 to 289 s each on 16 vCPUs (AMD EPYC, Intel Xeon).", "r²SCAN optical spectrum in VASP, 4 runs (100 atoms): 442 to 696 s each on 16 vCPUs (AMD EPYC, Intel Xeon).", "r²SCAN response to a field in VASP, 3 runs (100 atoms): 2,412 to 5,022 s each on 16 vCPUs (AMD EPYC, Intel Xeon).", "r²SCAN+rVV10 force constants in VASP, 3 runs (100 atoms): 688 to 850 s each on 16 vCPUs (AMD EPYC, Intel Xeon)."]}